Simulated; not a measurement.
{"series": "Loss of SiH3 from M(SiH3)Cl3 as a radical, in the gas", "what_changes": "the central atom, M", "about": "These values are gathered from the members' own records, and the series may have further members that aren't given here. A pair of members is compared in the methods that have both. The methods disagree on it if two put it in opposite orders, each by more than any stated margin, and it's otherwise too close to tell if one is within that margin. Signs are counted likewise. A percentage is null where the mean size is within the margin. Agreement between methods doesn't show that they're right.", "quantities": [{"quantity": "the reaction's enthalpy at 298 K, in kJ/mol", "methods_and_checks": [{"for": ["Ti(SiH3)Cl3", "Zr(SiH3)Cl3", "Hf(SiH3)Cl3", "V(SiH3)Cl3"], "about": "Single points, in Gaussian bases, on PBE0-D3(BJ) structures, with shared vibrational and spin–orbit terms. CCSD(T) is in a triple-zeta basis, with MP2's correction to quadruple zeta. A member may never have been made. The check that follows covers only the members that are marked as within it. On 30 measured transition metals' bond enthalpies (nearly all to F, Cl or methyl, and none of them to Zr or Hf), ωB97M-V is off by a mean of 18 kJ/mol (4.8%), and passes the marks that were set beforehand."}, {"for": ["Si(SiH3)Cl3", "Ge(SiH3)Cl3", "Sn(SiH3)Cl3"], "about": "Single points, in Gaussian bases, on PBE0-D3(BJ) structures, with shared vibrational and spin–orbit terms. CCSD(T) is in a triple-zeta basis, with MP2's correction to quadruple zeta. A member may never have been made. The check that follows covers only the members that are marked as within it. On 36 measured main-group bond enthalpies (nearly all to H, halogens or alkyls, and none of them to Ga or In), ωB97M-V is off by a mean of 10 kJ/mol (3.1%), and passes the marks that were set beforehand."}], "members": [{"member": "Ti(SiH3)Cl3", "ωB97M-V": 155.5, "PBE0-D3(BJ)": 158.5, "r²SCAN-D4": 170.7, "ωB97M(2)": 171.8, "CCSD(T)": 173.6}, {"member": "Zr(SiH3)Cl3", "ωB97M-V": 227.5, "PBE0-D3(BJ)": 225.8, "r²SCAN-D4": 217.5, "ωB97M(2)": 227.1, "CCSD(T)": 229.0}, {"member": "Hf(SiH3)Cl3", "ωB97M-V": 256.6, "PBE0-D3(BJ)": 251.3, "r²SCAN-D4": 240.5, "ωB97M(2)": 255.9, "CCSD(T)": 255.1}, {"member": "V(SiH3)Cl3", "note": "The DFT code warned of VCl3 in CCSD(T) (reference not lowest), so that method's value is less sure.", "ωB97M-V": 132.5, "PBE0-D3(BJ)": 131.8, "r²SCAN-D4": 149.0, "ωB97M(2)": 158.0, "CCSD(T)": 150.5}, {"member": "Si(SiH3)Cl3", "note": "It's within the check.", "ωB97M-V": 328.2, "PBE0-D3(BJ)": 312.6, "r²SCAN-D4": 296.7, "ωB97M(2)": 326.7, "CCSD(T)": 323.6}, {"member": "Ge(SiH3)Cl3", "note": "It's within the check.", "ωB97M-V": 294.1, "PBE0-D3(BJ)": 285.3, "r²SCAN-D4": 271.2, "ωB97M(2)": 301.6, "CCSD(T)": 301.1}, {"member": "Sn(SiH3)Cl3", "note": "It's within the check.", "ωB97M-V": 270.5, "PBE0-D3(BJ)": 259.9, "r²SCAN-D4": 244.7, "ωB97M(2)": 274.9, "CCSD(T)": 271.1}], "agreement": {"margin": 4.0, "all methods": {"on_each_member's_sign": {"agree": 7, "disagree": 0}, "on_each_pair's_order": {"agree": 21, "disagree": 0}}, "PBE0-D3(BJ) against ωB97M-V": {"on_each_member's_sign": {"agree": 7, "disagree": 0}, "on_each_pair's_order": {"agree": 21, "disagree": 0}, "mean_difference": -5.67, "mean_absolute_difference_as_percent_of_the_mean_size": 2.7, "mean_absolute_difference_in_changes_between_members_as_percent_of_their_mean_size": 9.1}, "r²SCAN-D4 against ωB97M-V": {"on_each_member's_sign": {"agree": 7, "disagree": 0}, "on_each_pair's_order": {"agree": 21, "disagree": 0}, "mean_difference": -10.7, "mean_absolute_difference_as_percent_of_the_mean_size": 8.3, "mean_absolute_difference_in_changes_between_members_as_percent_of_their_mean_size": 26.3}, "ωB97M(2) against ωB97M-V": {"on_each_member's_sign": {"agree": 7, "disagree": 0}, "on_each_pair's_order": {"agree": 21, "disagree": 0}, "mean_difference": 7.3, "mean_absolute_difference_as_percent_of_the_mean_size": 3.4, "mean_absolute_difference_in_changes_between_members_as_percent_of_their_mean_size": 13.5}, "CCSD(T) against ωB97M-V": {"on_each_member's_sign": {"agree": 7, "disagree": 0}, "on_each_pair's_order": {"agree": 21, "disagree": 0}, "mean_difference": 5.59, "mean_absolute_difference_as_percent_of_the_mean_size": 3.1, "mean_absolute_difference_in_changes_between_members_as_percent_of_their_mean_size": 12.5}}}, {"quantity": "the length of the bond that breaks, in Å", "methods_and_checks": ["Relaxed in PBE0-D3(BJ), in the DFT code. On 33 measured gas-phase bond lengths, PBE0-D3(BJ) is off by a mean of 0.009 Å (0.5%), and passes the marks that were set beforehand."], "members": [{"member": "Ti(SiH3)Cl3", "PBE0-D3(BJ)": 2.555}, {"member": "Zr(SiH3)Cl3", "PBE0-D3(BJ)": 2.726}, {"member": "Hf(SiH3)Cl3", "PBE0-D3(BJ)": 2.707}, {"member": "V(SiH3)Cl3", "PBE0-D3(BJ)": 2.475}, {"member": "Si(SiH3)Cl3", "PBE0-D3(BJ)": 2.33}, {"member": "Ge(SiH3)Cl3", "PBE0-D3(BJ)": 2.377}, {"member": "Sn(SiH3)Cl3", "PBE0-D3(BJ)": 2.567}]}]}